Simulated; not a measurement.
{"formula": "Mn4Se2S3", "space_group": "C2/m", "property": "orbital make-up of the electronic states", "method": {"name": "r²SCAN, with Löwdin's projections of the states", "program": "our DFT code", "known_error": "In our tests on 61 crystals, our DFT code and VASP agreed within 0.05 eV on a centre and 1 point on a share nine times in ten, but another choice of orbitals often changes a share by 10 to 60% of itself, and typically moves a centre by 0.1 eV, or by 0.3 for an early metal's d and 0.7 for a metal's p."}, "notes": ["Our DFT code projects the states on free atoms' orbitals, made orthogonal by Löwdin's method, and our own script averages over energy, so counts and shares are approximate.", "A shell's centre is the mean energy of the middle 80% of its filled states, over all its element's atoms, and its marks are the means around their 10% and 90% points. Its count includes its share of the bonds, so a formally empty shell has one too.", "Energies are from the Fermi level, and states are counted down to −12 eV, or −17 for Se 4p and S 3p. A shell may have gaps between its marks, so its centre is a mean and needn't be a level. Weight in a distant band can pull a mark far out, and the centre too.", "Densities of states are of both spins, and are converged to about 5%, except beside narrow peaks and in dips. Those at the Fermi level are averaged over about 0.1 eV, so beside a steep edge they take in its tail.", "The rest of the states lies in shells that aren't named, such as most elements' outer s, or in no orbital, as between the atoms. Most metals' empty p shells aren't projected on, so their neighbours' counts and shares take in part of that weight.", "These states are calculated without spin–orbit coupling, which would split Se 4p.", "The remaining notes are on the crystal's structure and ground state.", "Without a U, r²SCAN can turn an insulating sulfide or selenide with moments into a metal, as r²SCAN did GaV₄S₈ in our tests, though most such metals had no gap in HSE06 either.", "r²SCAN can give a metal moments that are too large, or that the real one lacks, and can choose the wrong order.", "r²SCAN's large moments on Mn made several metals' volumes over 5% too large in our tests."], "caution": "The crystal's structure or ground state is in some doubt; see the notes after the results.", "structure": {"cell": {"a": 12.07, "b": 3.57, "c": 8.985, "beta": 118.25}, "sites": [["Mn", "4i", 0.2015, 0, 0.2972], ["Mn", "4i", 0.3977, 0, 0.1013], ["Se", "4i", 0.399, 0, 0.6062], ["S", "2a", 0, 0, 0], ["S", "4i", 0.2108, 0, 0.8133]], "relaxed_in": "r²SCAN", "starting_structure": "a calculated one from the Alexandria database"}, "values": {"filled_shells": {"Mn 3d": {"electrons_per_atom": 5.3, "centre_eV": -3.61, "lower_mark_eV": -5.1, "upper_mark_eV": -1.8}, "Se 4p": {"electrons_per_atom": 4.8, "centre_eV": -3.06, "lower_mark_eV": -5.3, "upper_mark_eV": -1.0}, "S 3p": {"electrons_per_atom": 5.0, "centre_eV": -3.95, "lower_mark_eV": -6.0, "upper_mark_eV": -1.4}}, "states_at_the_fermi_level_per_eV_per_atom": 0.3, "mean_states_per_eV_per_atom_in_ranges_from_the_fermi_level": {"−1.5 to 0 eV": 0.35, "−0.3 to 0 eV": 0.29, "0 to 0.3 eV": 0.35, "0 to 1.5 eV": 0.25}, "shares_at_the_fermi_level_percent": {"Mn 3d": 34, "Se 4p": 33, "S 3p": 28, "the rest": 5}, "states_at_the_fermi_level_per_eV_per_atom_of_its_element": {"Mn 3d": 0.23, "Se 4p": 0.44, "S 3p": 0.25}}, "ground_state": {"method": "r²SCAN", "program": "our DFT code", "energy_above_hull_meV_per_atom": 58, "magnetic_order": "antiferromagnetic"}, "notes_on_the_results": {"notes": ["Within 1.5 eV of the Fermi level the density of states, per eV and atom and averaged over about 0.1 eV, is highest (0.59) at the upper end of that range. Within 1.5 eV of the Fermi level it is lowest (0.060) at +0.85 eV.", "The remaining notes are on the crystal's structure and ground state.", "In its magnetic order, a distortion strains the crystal by up to 0.6% and shifts atoms by up to 0.02 Å, which is averaged out in the structure that is given."]}, "run_times": {"this_property": ["Our DFT code, r²SCAN single point with density of states (18 atoms, 180 k-points, 990-point k-mesh for the density of states, spin-polarised): 2.3 min on 16 vCPUs (AMD EPYC)."]}}